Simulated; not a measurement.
{"formula": "AgPdPt2O6", "space_group": "Cmmm", "property": "magnetic moments under pressure", "method": {"name": "r²SCAN, from cells of slightly less and more volume with the shape and atoms relaxed, at 0 K", "program": "dft", "known_error": "In our tests of r²SCAN on three strongly magnetic metals, the net moment's fall with pressure was within 12% of the measured one in two of them, but three times too small in YFe₂, and in 29 crystals whose d ln m/d ln V was 1 or more, another meta-GGA found no magnetic order in half, and typically differed by a factor of two in the rest."}, "notes": ["The values leave out spin–orbit coupling.", "The remaining notes are on the crystal's structure and ground state.", "Without a U, r²SCAN can turn an insulating oxide or halide with moments into a metal.", "r²SCAN can give a metal moments that are too large, or that the real one lacks, and can choose the wrong order."], "caution": "The crystal's structure or ground state is in some doubt; see the notes after the results.", "values": {"log_moment_slope_with_log_volume": -0.53, "hydrostatic_bulk_modulus_GPa": 206}, "structure": {"cell": {"a": 7.227, "b": 10.328, "c": 3.122}, "sites": [["Ag", "2a", 0, 0, 0], ["Pd", "2b", 0.5, 0, 0], ["Pt", "4f", 0.25, 0.25, 0.5], ["O", "4j", 0, 0.1638, 0.5], ["O", "8p", 0.2022, 0.369, 0]], "relaxed_in": "r²SCAN", "starting_structure": "a calculated one from the Open Quantum Materials Database"}, "ground_state": {"method": "r²SCAN", "program": "dft", "energy_above_hull_meV_per_atom": 0, "magnetic_order": "ferromagnetic", "kind_of_order_is_decided_in_this_method": false}, "notes_on_the_results": {"notes": ["With 2% less and more volume (steps of 0.02 in ln V), and the shape and atoms relaxed, in the same magnetic order, the pressure changes by +4.32 and −3.93 GPa, which is a bulk modulus of 206 GPa. Each 1% of volume changes a by 0.31%, b by 0.29% and c by 0.40%.", "The integral of the spin density's size, which is 0.08 μB per atom, changes by +0.98% when squeezed and by −1.15% when stretched, so d ln m/d ln V is −0.53. The net moment changes by +0.009 and −0.011 μB per formula unit.", "The remaining notes are on the crystal's structure and ground state.", "The magnetic order is undecided, since the lowest states are too close to rank with confidence."]}, "run_times": {"this_property": ["r²SCAN relaxation in a fixed cell, 6 runs (10 atoms, 768 k-points, spin-polarised): from 25 s (2 steps) to 37 s (4 steps) on 16 vCPUs (AMD EPYC), summing to 3.0 min."]}}